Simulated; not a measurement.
{"formula": "SnSe", "space_group": "Pnma", "property": "the gap in a hybrid whose exact exchange follows the crystal's screening at every distance", "method": {"name": "a range-separated dielectric-dependent hybrid, starting from the crystal as relaxed in r²SCAN+rVV10", "program": "dft", "run_in": "DD-RSH-CAM with spin–orbit coupling", "in_general": "DD-RSH-CAM (Chen et al., 2018, Phys. Rev. Materials 2, 073803) has full exact exchange at short range, and at long range a share 1/ε∞, by r²SCAN. Elements beyond Ni bring spin–orbit coupling, except beside some lanthanides. Zero-point motion is omitted. On 37 semiconductors without O or Cu, at measured cells, its mean error was 0.16 eV, and plain HSE06's 0.22. Many oxides' gaps are 0.5 to 1 eV too wide. The DFT code gives the permittivity, the screening and the levels. Our own scripts fit the range, and find the band edges, taking levels between the k-mesh's points from a like hybrid of shorter range."}, "structure": {"cell": {"a": 11.528, "b": 4.121, "c": 4.576}, "sites": [["Sn", "4c", 0.1179, 0.25, 0.1161], ["Se", "4c", 0.3536, 0.25, 0.0145]], "relaxed_in": "r²SCAN+rVV10", "starting_structure": "a calculated one from the Materials Project"}, "values": {"band_gap_by_DD-RSH-CAM_in_eV": 0.94, "excess_of_the_least_direct_gap_over_the_band_gap_by_DD-RSH-CAM_in_eV": 0.24, "electronic_permittivity_by_r²SCAN": 15.09, "inverse_range_of_the_screening_in_Å⁻¹": 1.19}, "notes_on_the_results": {"notes": ["The DFT code calculated the crystal as relaxed in r²SCAN+rVV10, with no atom moved, and made its orbitals self-consistent in the dielectric-dependent hybrid DD-RSH-CAM. Here its share of exact exchange falls from 100% at short range to 6.6% at long range, and the rest is PBE's. The share is half way down when two electrons are 0.40 Å apart.", "The share at long range is the inverse of the electronic permittivity, which by perturbation theory in r²SCAN is 15.1, the mean of the principal values 14.3, 14.7 and 16.3.", "The inverse range, μ = 1.19 Å⁻¹, is fitted to the screening, as calculated at 898 wavevectors in the random-phase approximation on r²SCAN's bands.", "Band gap in DD-RSH-CAM, with spin–orbit coupling: 0.94 eV, indirect, from a point near k = (0, 0, 0.33) to a point near k = (0, 0.32, 0). The least direct gap is 1.17 eV, at a point near k = (0, 0.32, 0). Without the coupling the band gap is 0.96 eV. The change that the coupling makes was found on a coarser k-mesh. Here k is in the reciprocal axes of the conventional cell."]}, "run_times": {"this_calculation": ["r²SCAN DFPT permittivity and Born charges with their ground state (8 atoms, 100 k-points, 1,008-point k-mesh for the field's response in a reduced basis): 3.1 min on 16 vCPUs (Intel Xeon).", "RPA@r²SCAN dielectric matrix at one q-point with its ground state (8 atoms, 4 k-points, 907 empty bands, 150 eV screening cutoff): 18 s on 16 vCPUs (Intel Xeon).", "DD-RSH-CAM single point, 2 runs (8 atoms): 31 s (24 k-points) and 55 s (72 k-points) on 16 vCPUs (Intel Xeon).", "DD-RSH-CAM's screened stand-in single point with band energies, 2 runs (8 atoms): 91 s (24 k-points, bands at 8 k-points) and 3.0 min (72 k-points, bands at 7 k-points) on 16 vCPUs (Intel Xeon).", "r²SCAN+SOC single point with band energies (8 atoms, 32 k-points, with a search for the band edges over many further k-points): 3.0 min on 16 vCPUs (Intel Xeon).", "DD-RSH-CAM+SOC single point (8 atoms, 24 k-points): 7.2 min on 16 vCPUs (Intel Xeon).", "DD-RSH-CAM's screened stand-in+SOC single point with band energies (8 atoms, 24 k-points, bands at 2 k-points): 6.0 min on 16 vCPUs (Intel Xeon).", "Together these used 6.8 vCPU-hours."]}}